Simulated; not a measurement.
{"formula": "K2NaPaO4", "space_group": "P2/m", "property": "electric field gradients and quadrupole couplings", "method": {"name": "r²SCAN", "program": "dft", "known_error": "In our tests on 74 crystals, 83 quadrupole couplings of various elements lay typically 10% from the measured ones, and within 25% four times in five, though small ones can be far off."}, "notes": ["The gradients are for atoms at rest. Vzz is the tensor's principal value of largest size. A coupling is the size of eQVzz/h, for the isotope's tabulated quadrupole moment Q (Stone, IAEA, INDC(NDS)-0833, 2021). A site's number counts its element's sites in the structure's order. The gradients are calculated with harder PAW data than usual, which can change the gradients at elements other than Pa by about a tenth.", "Spin–orbit coupling is left out, which can move the gradients at and beside Pa. In our tests it moved some heavy elements' by next to nothing, and Bi's in Bi₂Se₃ by over half.", "The remaining notes are on the crystal's structure and ground state.", "Few compounds of Pa have been made, so a missing competing phase is likelier than usual.", "Where empty 5f levels set the gap, that in r²SCAN can be far narrower than a hybrid functional's, and we haven't tested it against measurement.", "With spin–orbit coupling a gap in r²SCAN is usually too narrow, so it needn't be nearer the real one than the gap without."], "caution": "Some of these results are doubtful; see the notes after them.", "structure": {"cell": {"a": 5.929, "b": 3.595, "c": 6.455, "beta": 107.58}, "sites": [["K", "1a", 0, 0, 0], ["K", "1e", 0.5, 0.5, 0], ["Na", "1f", 0, 0.5, 0.5], ["Pa", "1g", 0.5, 0, 0.5], ["O", "2m", 0.282, 0, 0.693], ["O", "2n", 0.294, 0.5, 0.311]], "relaxed_in": "r²SCAN", "starting_structure": "a calculated one from the Alexandria database"}, "values": {"sites": {"K1": {"Vzz_1e21_V_per_m2": -2.6, "asymmetry": 0.1, "isotope": "39K", "quadrupole_coupling_size_MHz": 3.79, "highest_NQR_line_MHz": 1.9}, "K2": {"Vzz_1e21_V_per_m2": -4.9, "asymmetry": 0.5, "isotope": "39K", "quadrupole_coupling_size_MHz": 7.14, "highest_NQR_line_MHz": 3.71}, "Na": {"Vzz_1e21_V_per_m2": -0.97, "asymmetry": 0.8, "isotope": "23Na", "quadrupole_coupling_size_MHz": 2.43, "highest_NQR_line_MHz": 1.34}, "Pa": {"Vzz_1e21_V_per_m2": 51.5, "asymmetry": 0.46, "Vzz_axis": "at 87° to its shortest bond (to O)"}, "O1": {"Vzz_1e21_V_per_m2": 0.99, "asymmetry": 0.03, "isotope": "17O", "quadrupole_coupling_size_MHz": 0.615, "highest_NQR_line_MHz": 0.185}, "O2": {"Vzz_1e21_V_per_m2": -2.48, "asymmetry": 0.28, "isotope": "17O", "quadrupole_coupling_size_MHz": 1.53, "highest_NQR_line_MHz": 0.453}}}, "ground_state": {"method": "r²SCAN", "program": "dft", "energy_above_hull_meV_per_atom": 13, "magnetic_order": "none"}, "notes_on_the_results": {"notes": ["Where the asymmetry is near 1, Vzz's sign and axis say little."]}, "run_times": {"this_property": ["r²SCAN single point with electric field gradients (8 atoms, 280 k-points, 800 eV cutoff): 77 s on 4 vCPUs (Intel Xeon)."]}}